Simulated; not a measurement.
{"formula": "Hf2CrB2", "space_group": "P4/mbm", "property": "altermagnetism and spin splitting", "method": {"name": "r²SCAN", "program": "dft", "known_error": "Its classing of a given order agreed with a second analysis for all 137 antiferromagnets in our tests, so it is as sure as the calculated order and structure."}, "notes": ["The values leave out spin–orbit coupling.", "The remaining notes are on the crystal's structure and ground state.", "r²SCAN puts the magnetic metals Cr, Fe and Co too low in energy beside many of their compounds, so one that has been made can seem unstable, most of all where that element is among its competing phases.", "r²SCAN can give a metal moments that are too large, or that the real one lacks, and can choose the wrong order."], "structure": {"cell": {"a": 6.138, "c": 3.384}, "sites": [["Hf", "4g", 0.1813, 0.6813, 0], ["Cr", "2b", 0, 0, 0.5], ["B", "4h", 0.3929, 0.8929, 0.5]], "relaxed_in": "r²SCAN", "starting_structure": "a calculated one from the Alexandria database"}, "values": {"is_altermagnet": false, "largest_spin_moment_within_a_sphere_μB": 1.84, "best_other_order_less_best_altermagnet_meV_per_magnetic_atom": -142}, "ground_state": {"method": "r²SCAN", "program": "dft", "energy_above_hull_meV_per_atom": 49, "magnetic_order": "antiferromagnetic"}, "notes_on_the_results": {"notes": ["In the calculated order, spins are opposed in all of the Cr–Cr pairs at 3.38 Å and in all at 4.34 Å. The real crystal's pattern can be another.", "It isn't an altermagnet, since a translation takes one spin's atoms to the other's, which makes the two spins' bands the same at every k-point. Of the orders that were searched, the best altermagnet lies 142 meV per Cr higher. That compares the best order of each sort on the structure and k-points of the search's rougher runs, and so leaves out what each gains by relaxing."]}}